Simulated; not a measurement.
{"formula": "ErBiW2O9", "space_group": "Pnma", "property": "relaxed structure and formation energy", "method": {"name": "r²SCAN", "program": "our DFT code", "known_error": "On compounds of trivalent lanthanides with 4f in the core in our tests, it missed measured volumes by 1.5% and five formation enthalpies by 0.1 eV per atom on average. Its competing phases and elements may have used any of our builds. Put on one zero, their energies agreed within 0.13 meV per atom in nine of ten, but about one magnetic run in fifty ended in another state."}, "notes": ["A learned potential took the relaxation's first steps, and DFT finished it. No distortion of lower symmetry was looked for, except any that an order of spins or orbitals brings, so the crystal may be unstable against one.", "The values with spin–orbit coupling rest on a further run, with no atom moved. All the others leave it out. In our tests on four compounds of Pb, formation energies lay 0.12 eV per atom below measured enthalpies on average without the coupling, and 0.03 below with it.", "The hull is built from a list of measured and predicted phases of these elements, in the same method. Most of those were relaxed by a learned potential and then loosely by DFT, which in a few left the potential's cell as it was.", "A label such as W1 counts that element's sites, in the structure's order.", "Er is calculated as trivalent, with its 4f electrons held in the core, so their moment and levels are left out. Its PAW file is pslibrary's, regenerated with an added f projector that was set by agreement with VASP.", "Holding 4f in the core leaves false steps in formation energy from one lanthanide to the next. In our tests against measurement, and relative to La₂O₃, the sesquioxides in plain r²SCAN are bound too weakly by 0.4 eV for each Pr, 0.25 for Nd and 0.1 for Sm, and too strongly by up to 0.1 for Tb to Er and 0.2 for Tm. Gd's and Lu's, with 4f in the valence, are 0.15 and 0.2 too weak on that scale. The steps are smaller in alloys. The energy above the hull mostly cancels these steps. A frozen 4f shell overstates the lanthanides' contraction. In our r²SCAN tests against measured cells, insulators' volumes were typically 2% too large with Pr or Nd and 1 to 2% too small with Dy to Tm, against 0.5% too large with Y, La or Lu.", "The gap in r²SCAN is usually too narrow, but the 4f levels that are left out, above all Pr's and Tb's, can really lie inside a wide gap, and make the real one narrower still.", "Its values with spin–orbit coupling are our DFT code's without it, plus the changes that VASP finds in r²SCAN, since our DFT code can't add it with our PAW files that hold 4f electrons in the core."], "caution": "Some of these results are doubtful; see the notes after them.", "structure": {"cell": {"a": 31.866, "b": 5.627, "c": 3.935}, "sites": [["Er", "4c", 0.1678, 0.25, 0.2371], ["Bi", "4c", 0.0277, 0.25, 0.7872], ["W", "4c", 0.2937, 0.25, 0.2957], ["W", "4c", 0.4199, 0.25, 0.7906], ["O", "4c", 0.2387, 0.25, 0.229], ["O", "4c", 0.2975, 0.25, 0.7482], ["O", "4c", 0.426, 0.25, 0.2453], ["O", "8d", 0.0292, 0.5213, 0.2383], ["O", "8d", 0.1141, 0.5012, 0.2366], ["O", "8d", 0.1788, 0.0283, 0.7326]], "relaxed_in": "r²SCAN", "before_relaxation": {"source": "a calculated one from the Materials Project", "space_group": "Pnma", "cell": {"a": 32.713, "b": 5.749, "c": 3.916}, "sites": [["Er", "4c", 0.1672, 0.25, 0.2399], ["Bi", "4c", 0.0267, 0.25, 0.7732], ["W", "4c", 0.2934, 0.25, 0.2684], ["W", "4c", 0.42, 0.25, 0.7629], ["O", "4c", 0.2382, 0.25, 0.2359], ["O", "4c", 0.2977, 0.25, 0.7479], ["O", "4c", 0.4267, 0.25, 0.2486], ["O", "8d", 0.0294, 0.5198, 0.2442], ["O", "8d", 0.1143, 0.5002, 0.2429], ["O", "8d", 0.1787, 0.0309, 0.7379]]}}, "values": {"formation_energy_eV_per_atom": -2.523, "energy_above_hull_meV_per_atom": 2, "band_gap_eV": 3.27, "gap_is_direct": false, "least_direct_gap_eV": 3.5, "density_g_per_cm3": 8.36, "volume_Å3_per_atom": 13.57, "magnetic_order_without_4f_moments": "none", "formation_energy_with_spin_orbit_eV_per_atom": -2.473, "band_gap_with_spin_orbit_eV": 3.21, "least_direct_gap_with_spin_orbit_eV": 3.41, "dimensions_of_bonding": 3, "is_polar": false, "nearest_neighbours_Å": {"W–O": 1.77, "Er–O": 2.22, "Bi–O": 2.23}, "neighbours": {"Er": "7 O at 2.22 to 2.37 Å [2 more O at 3.02 Å]", "Bi": "6 O (2 at 2.23, 2 at 2.34 and 2 at 2.65 Å)", "W1": "5 O (4 at 1.77 to 1.81 and 1 at 2.16 Å) [WO₅ trigonal bipyramid]", "W2": "6 O (3 at 1.78 to 1.80 and 3 at 2.08 to 2.15 Å) [WO₆ octahedron, uneven bonds, angles 76 to 103°]", "O1 and O5": "1 W at 1.77 to 1.78 Å and 1 Er at 2.22 to 2.26 Å", "O2 and O3": "2 W (1 at 1.79 to 1.80 and 1 at 2.15 to 2.16 Å) (169 to 173° apart)", "O4": "1 W at 2.08 Å and 3 Bi (1 at 2.23, 1 at 2.34 and 1 at 2.65 Å)", "O6": "1 W at 1.81 Å and 2 Er at 2.34 and 2.37 Å"}, "shortest_distances_of_other_pairs_Å": {"Bi–W": 3.45, "Er–W": 3.53, "Bi–Bi": 3.72, "Er–Er": 3.94, "W–W": 3.94}, "lowest_mixture_of_other_formulas": [{"formula": "Er2W3O12", "space_group": "C2/c", "share_of_atoms": 0.654, "formation_energy_eV_per_atom": -2.885, "structure_is_from": "the Materials Project"}, {"formula": "Bi2WO6", "space_group": "Pca2_1", "share_of_atoms": 0.346, "formation_energy_eV_per_atom": -1.844, "structure_is_from": "the Materials Project"}], "energy_above_that_mixture_meV_per_atom": 2}, "measured": ["Measured: volume 13.79 Å³/atom (293 K, diffraction)."], "notes_on_the_results": {"notes": ["Through its 7 O, Er shares edges with 2 Er, and corners with 7 W. Through its 6 O, Bi shares edges with 6 Bi and 1 W, and corners with 4 W. Through its 5 O, W1 shares corners with 5 Er and 2 W (W–O–W 173°). Through its 6 O, W2 shares an edge with 1 Bi, and corners with 2 Er, 4 Bi and 2 W (W–O–W 169°).", "The formation energy is relative to hcp Er (taken without spin, though weak 5d moments would lower that metal by about 20 meV per atom in r²SCAN with 4f frozen), rhombohedral Bi, bcc W and O₂ molecules.", "Learned potentials relaxed some other structures of this formula and put them higher, and DFT didn't calculate them, so one may still be lower. The nearest is in space group Pmmn, and is estimated to lie about 10 meV per atom higher.", "The relaxed crystal is itself among the listed phases, one from the Materials Project, and the Materials Project or the COD lists a sample in its space group.", "No moments survive from a start with parallel spins.", "The band gap is indirect, from a point near k = (0, 0.4, 0.5) to Γ. The least direct gap lies at a point near k = (0, 0.23, 0). Here k is in the reciprocal axes of the conventional cell.", "In VASP's r²SCAN, the gap with spin–orbit coupling is 3.21 eV, against 3.26 eV without it."]}, "run_times": {"relaxation_and_ground_state": ["The learned potential PET-OMat, first guess at the structure, which DFT may not use (52 atoms): 13 s on 4 vCPUs (AMD EPYC).", "Our DFT code, r²SCAN single point, 2 runs (52 atoms): 27 s (20 k-points, spin-polarised) and 68 s (60 k-points) on 16 vCPUs.", "Our DFT code, r²SCAN relaxation (52 atoms, 20 k-points, 10 steps): 31 s on 16 vCPUs (AMD EPYC).", "Our DFT code, r²SCAN single point with band energies, 2 runs (52 atoms, 20 k-points): 21 s (bands at 28 k-points) and 44 s (bands at 51 k-points) on 16 vCPUs (AMD EPYC)."]}}